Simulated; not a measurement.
{"formula": "SrLu2O4", "space_group": "Pnma", "property": "point defect", "of": {"defect": "Zr on Lu's site", "site": ["Lu", "4c", 0.0786, 0.25, 0.8912]}, "method": {"name": "DD-RSH-CAM supercell at one k-point, with the atoms held where r²SCAN left them after a search in PBEsol, and corrected for its size", "program": "VASP 6.6.1, with our DFT code for the band gap and the permittivities, and pydefect 0.10.1 for the correction", "known_error": "Seventeen donors' levels were 0.19 eV from measured ones on average, but the six deeper than 0.1 eV were 0.4 off and the worst 1.7."}, "notes": ["Charges from +1 to −1 were calculated, in a supercell of 84 atoms whose images lie 10.0 Å apart. There, at one mean-value k-point, away from Γ, VASP relaxed twelve defect structures with PBEsol, and then, with r²SCAN, the best at each charge that the defect held. A relaxation stops, often at its first step in the second functional, once it is predicted to gain under 4 meV more in the first or 8 meV in the second, and that gain is counted. One that runs out of steps may have up to 50 meV left. The size correction (after Kumagai and Oba) uses a static permittivity of 15.9 to 17.7 by axis. Of two sites it is on the one that is lowest at a charge of +1, by 0.20 eV in PBEsol. Its other charges were started only there, and on another site its levels may differ.", "VASP then ran DD-RSH-CAM on three of the defect's structures and on the perfect cell, with the atoms held. Those are the states that were stable in r²SCAN or might become so, with any other spin that lay lowest in PBEsol but that neither of the two could hold, and the hybrid hasn't tested any other charge. The valence-band top is the perfect cell's highest level, moved by r²SCAN's step from its k-point to the true top, and the gap of 6.8 eV is DD-RSH-CAM's by our DFT code. DD-RSH-CAM's share of exact exchange falls from 100% at short range to 25% at long range, which is the inverse of the crystal's electronic permittivity, and is half way between at 0.3 Å.", "Only the nearest neighbours are listed, so longer bonds may be left out.", "In our tests on nine oxides of Zn, Cd or main-group metals, DD-RSH-CAM's gap was always wider than the measured one, by 0.7 eV on average. So this gap may be too wide, and levels may lie nearer one edge or both than is given.", "The remaining notes are on the crystal's structure and ground state.", "The gap in r²SCAN is typically 20 to 30% too narrow, by our tests."], "caution": "Some of these results are doubtful; see the notes after them.", "values": {"host_band_gap_eV": 6.78, "stable_charges": [1, 0], "further_charges_may_be_stable": true, "transition_levels": [{"charges": "+1/0", "above_valence_band_eV": 6.16, "below_conduction_band_eV": 0.62}]}, "structure": {"cell": {"a": 9.965, "b": 3.331, "c": 11.73}, "sites": [["Sr", "4c", 0.2462, 0.25, 0.1508], ["Lu", "4c", 0.0739, 0.25, 0.3883], ["Lu", "4c", 0.0786, 0.25, 0.8912], ["O", "4c", 0.0757, 0.25, 0.5762], ["O", "4c", 0.2902, 0.25, 0.8306], ["O", "4c", 0.3776, 0.25, 0.521], ["O", "4c", 0.4816, 0.25, 0.2832]], "relaxed_in": "r²SCAN", "starting_structure": "a calculated one from the Open Quantum Materials Database"}, "ground_state": {"method": "r²SCAN", "program": "our DFT code", "energy_above_hull_meV_per_atom": 0, "magnetic_order": "none"}, "notes_on_the_results": {"notes": ["As the Fermi level rises through the gap, the defect's charge goes from +1 to 0. (+1/0) lies 6.16 eV above the valence-band top and 0.62 eV below the conduction-band bottom. No negative state was found to be stable in the gap (but no starting structure put a second electron into the first one's distortion).", "Counting from the valence-band top, the study from r²SCAN's energies, in HSE06's gap of 5.3 eV, has (+1/0) at 4.62 eV. That puts (+1/0) 0.68 eV below HSE06's conduction-band bottom. That study's energy at a charge of 0 isn't plain r²SCAN's, whose self-interaction tends to spread a carrier. The trapped electron's energy is taken from its orbital, as calculated in the same structure without that carrier.", "At a charge of +1, it has 6 O at 2.08 to 2.19 Å, where Lu had 6 O at 2.18 to 2.30 Å. At a charge of 0, with one unpaired electron and 78% of the atoms' spin on one Zr, it has 6 O at 2.14 to 2.29 Å, where Lu had 6 O at 2.18 to 2.30 Å.", "With self-interaction taken out, the study in r²SCAN traps an electron 0.68 eV from the conduction-band bottom, at a charge of 0. Methods can differ by half an eV or more on such a carrier, even on one structure.", "Where Zr has a partly filled d or f shell, its levels are less sure, since its structures and spins come from semilocal functionals, and a hybrid too can misplace such a shell. At a charge of −1 the extra electrons spread widely from each of the search's usual starting structures that settled in PBEsol, whose conduction band lies too low. So four distorted starting structures were relaxed again at a k-point where that band lies 0.85 eV higher. None gave a settled structure with those electrons localised in the gap. A DX centre isn't ruled out.", "The remaining notes are on the crystal's structure and ground state.", "Learned potentials relaxed some other structures of this formula and put them higher, and DFT didn't calculate them, so one may still be lower."]}, "run_times": {"this_property": ["Our DFT code, r²SCAN DFPT permittivity and Born charges with their ground state (28 atoms, 24 k-points, further k-points of its own for the field's response): 74 s on 16 vCPUs (AMD EPYC).", "Our DFT code, RPA@r²SCAN dielectric matrix at one q-point with its ground state (28 atoms, 3 k-points, 1,624 empty bands, 150 eV screening cutoff): 67 s on 16 vCPUs (AMD EPYC).", "Our DFT code, DD-RSH-CAM single point (28 atoms, 12 k-points): 2.3 min on 16 vCPUs (AMD EPYC).", "Our DFT code, r²SCAN single point (28 atoms, 24 k-points): 17 s on 4 vCPUs (AMD EPYC).", "Our DFT code, HSE06 single point (28 atoms, 12 k-points): 86 s on 16 vCPUs (AMD EPYC).", "Our DFT code, r²SCAN single point with band energies (28 atoms, 48 k-points, bands at 4 k-points): 30 s on 4 vCPUs (AMD EPYC).", "Our DFT code, r²SCAN DFPT Γ-point phonons, permittivity and Born charges with their ground state (28 atoms, 24 k-points, further k-points of its own for the field's response): 2.2 min on 16 vCPUs (AMD EPYC).", "pydefect, finite-size charge corrections, 19 runs: 2 to 6 s each on 4 vCPUs, summing to 51 s.", "Its runs, timed or not, include those on the perfect crystal, and the semilocal search for the defect's structures."]}}